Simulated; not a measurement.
{"formula": "LaBiCu2O2S2", "space_group": "P4mm", "property": "band gap", "method": {"name": "HSE06, without phonons or spin–orbit coupling, but for the values that name the coupling", "program": "dft", "known_error": "In our tests on 56 compounds of Tl, Pb or Bi, HSE06 without spin–orbit coupling missed the measured gap by 0.5 eV on average, and was usually too wide."}, "notes": ["The change that spin–orbit coupling makes to the gap is from HSE06 made self-consistent with it.", "In our tests on 16 gaps under 4 eV, HSE06 with the coupling was 0.2 eV narrower than measured on average, and it can be 1 eV narrower in an ionic crystal.", "The remaining notes are on the crystal's structure and ground state.", "r²SCAN binds monovalent Cu in oxides too weakly against divalent Cu and the metal, by about 0.1 eV for each Cu atom in our test against measurement. So it makes Cu₂O unstable against CuO and Cu, though the real one is stable.", "The ground state's two gaps alone don't show whether spin–orbit coupling has inverted the bands."], "structure": {"cell": {"a": 3.924, "c": 8.579}, "sites": [["La", "1a", 0, 0, 0], ["Bi", "1b", 0.5, 0.5, 0.2965], ["Cu", "2c", 0.5, 0, 0.6567], ["O", "2c", 0.5, 0, 0.1614], ["S", "1a", 0, 0, 0.5071], ["S", "1b", 0.5, 0.5, 0.8286]], "relaxed_in": "r²SCAN", "starting_structure": "a calculated one from the Open Quantum Materials Database"}, "values": {"band_gap_eV": 1.42, "gap_type": "indirect, but nearly direct", "valence_top_at": "Γ", "conduction_bottom_at": "Z", "least_direct_gap_eV": 1.44, "least_direct_gap_at": "Z", "band_gap_with_spin_orbit_eV": 1.15, "least_direct_gap_with_spin_orbit_eV": 1.18}, "ground_state": {"method": "r²SCAN", "program": "dft", "energy_above_hull_meV_per_atom": 2, "band_gap_eV": 0.78, "band_gap_with_spin_orbit_eV": 0.56, "magnetic_order": "none"}, "run_times": {"this_property": ["HSE06 single point (8 atoms, 128 k-points): 16 s on 16 vCPUs (AMD EPYC).", "HSE06+SOC single point (8 atoms, 128 k-points): 2.8 min on 16 vCPUs (AMD EPYC).", "Together these used 49 vCPU-minutes."]}}